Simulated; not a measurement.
{"formula": "MgTiO3", "space_group": "R-3", "property": "the gap in a hybrid whose share of exact exchange follows the crystal's screening", "method": {"name": "a dielectric-dependent hybrid, starting from the crystal as relaxed in r²SCAN", "program": "dft", "run_in": "DD-r²SCANH", "in_general": "DD-r²SCANH is r²SCAN with a share 1/ε∞ of exact exchange at every range. Elements beyond Ni bring spin–orbit coupling, except beside some lanthanides. Zero-point motion, narrowing wide gaps by up to 1 eV, is omitted. Allowing for both, over 39 solids (Riemelmoser et al., 2026, Nat. Commun. 17, 8323) its mean error was 0.1 eV for gaps under 4.5 eV and 0.4 above. HSE06 rivals it only below 2 eV. The DFT code gives the permittivity and the levels, and our own scripts find the band edges among them.", "caveats": ["This hybrid has no fitted number, but its authors chose r²SCAN as its base by agreement with measured band gaps, and this crystal may have been among those compared."]}, "notes": ["The DFT code calculated the crystal as relaxed in r²SCAN, with no atom moved, in the dielectric-dependent hybrid DD-r²SCANH, which here is r²SCAN with 22.8% exact exchange at every range."], "values": {"band_gap_by_DD-r²SCANH_in_eV": 6.18, "excess_of_the_least_direct_gap_over_the_band_gap_by_DD-r²SCANH_in_eV": 0.02, "electronic_permittivity_by_r²SCAN": 4.38}, "structure": {"cell": {"a": 5.054, "c": 13.879}, "sites": [["Mg", "6c", 0, 0, 0.1454], ["Ti", "6c", 0, 0, 0.356], ["O", "18f", 0.0177, 0.3717, 0.92]], "relaxed_in": "r²SCAN", "starting_structure": "a measured one from the Crystallography Open Database"}, "notes_on_the_results": {"notes": ["That share is the inverse of the electronic permittivity, which by perturbation theory in r²SCAN is 4.38, the mean of the principal values 3.64, 4.75 and 4.75.", "Band gap in DD-r²SCANH, without spin–orbit coupling: 6.18 eV, indirect, from Γ to a point near k = (0.17, 0.33, 0.46). The least direct gap is 6.20 eV, at a point near k = (0.02, 0.43, 0.33). Here k is in the reciprocal axes of the conventional cell."]}, "run_times": {"this_calculation": ["r²SCAN DFPT permittivity and Born charges with their ground state (10 atoms, 98 k-points): 93 s on 16 vCPUs (Intel Xeon).", "r²SCAN-based global hybrid single point with band energies (10 atoms, 4×4×4 k-mesh, bands at 4 k-points): 15 s on 16 vCPUs (Intel Xeon).", "Together these used 29 vCPU-minutes."]}}